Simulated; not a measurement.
{"formula": "Cu2CdSiTeSe3", "space_group": "Cm", "property": "Seebeck coefficient against doping and temperature", "of": {"carriers": "holes"}, "method": {"name": "Boltzmann equation at a constant relaxation time, on HSE06's bands with spin–orbit coupling, as our own script fitted them to its levels and r²SCAN's", "program": "The DFT code and BoltzTraP2 26.3.1", "known_error": "In our tests on 16 doped crystals with gaps under 1 eV in r²SCAN, it missed 66 measured coefficients by 20 μV/K in the median, and nine in ten by under 70."}, "notes": ["BoltzTraP2 interpolated the bands from 416 k-points that symmetry leaves distinct, and misses further points near the edges by about 1 meV.", "Each mass is that of one parabolic band with as many holes and the same conductivity or Seebeck coefficient.", "The values without an axis are for grains of all orientations side by side. In so low a symmetry the axes are the conductivity's principal ones, which are found anew at each doping and temperature.", "While one sign of carrier conducts, the coefficient depends on how the relaxation time changes with energy, and not on its length. The second set of values has scattering in proportion to the density of states, which in doped crystals missed measurements by more, nearly always falling short, and sometimes had the wrong sign.", "Doping only moves the Fermi level in the static crystal's bands, which is crude at 10²¹ per cm³. Phonon drag and polarons are left out, and whether the crystal can be so doped or so heated isn't calculated.", "The remaining notes are on the crystal's structure and ground state.", "r²SCAN puts Cu's and Ag's filled d levels too high, so such a compound's gap is typically 0.6 to 1.1 eV too narrow, and can close."], "caution": "Some of these results are doubtful; see the notes after them.", "values": {"net_doping_per_cm3": [1e+18, 1e+19, 1e+20, 1e+21], "seebeck_coefficient_microvolt_per_K": {"300 K": [423, 241, 126, 64], "600 K": [596, 402, 234, 111], "900 K": [689, 493, 305, 146]}, "seebeck_coefficient_with_scattering_by_density_of_states_microvolt_per_K": {"300 K": [326, 142, 34, 22], "600 K": [456, 262, 103, 40], "900 K": [536, 349, 170, 61]}, "seebeck_coefficient_by_axis_microvolt_per_K": {"best conducting": {"300 K": [419, 236, 126, 71], "600 K": [600, 407, 243, 118], "900 K": [698, 501, 314, 150]}, "second": {"300 K": [414, 232, 121, 52], "600 K": [580, 386, 219, 94], "900 K": [669, 473, 285, 129]}, "third": {"300 K": [461, 274, 135, 61], "600 K": [612, 416, 239, 115], "900 K": [700, 504, 314, 160]}}, "conductivity_over_relaxation_time_1e18_per_ohm_m_s": {"300 K": [0.055, 0.52, 4.0, 34], "600 K": [0.041, 0.41, 3.8, 32], "900 K": [0.035, 0.35, 3.4, 30]}, "conductivity_over_relaxation_time_by_axis_1e18_per_ohm_m_s": {"best conducting": {"300 K": [0.079, 0.74, 5.5, 53], "600 K": [0.059, 0.58, 5.4, 51], "900 K": [0.052, 0.52, 5.1, 47]}, "second": {"300 K": [0.062, 0.57, 4.2, 30], "600 K": [0.042, 0.41, 3.7, 27], "900 K": [0.033, 0.33, 3.1, 24]}, "third": {"300 K": [0.024, 0.25, 2.4, 19], "600 K": [0.023, 0.23, 2.2, 19], "900 K": [0.021, 0.21, 2.0, 18]}}, "undoped_seebeck_coefficient_microvolt_per_K": {"900 K": -460}, "undoped_seebeck_coefficient_with_scattering_by_density_of_states_microvolt_per_K": {"900 K": -713}, "undoped_seebeck_coefficient_by_axis_microvolt_per_K": {"best conducting": {"900 K": -382}, "second": {"900 K": -478}, "third": {"900 K": -548}}, "undoped_conductivity_over_relaxation_time_1e18_per_ohm_m_s": {"900 K": 0.0016}, "undoped_conductivity_over_relaxation_time_by_axis_1e18_per_ohm_m_s": {"best conducting": {"900 K": 0.0019}, "second": {"900 K": 0.0016}, "third": {"900 K": 0.0014}}, "undoped_carriers_of_each_sign_per_cm3": {"900 K": 8700000000000000.0}, "fermi_level_below_the_valence_band_top_eV": {"300 K": [-0.06, 0.01, 0.1, 0.28], "600 K": [-0.2, -0.08, 0.06, 0.26], "900 K": [-0.38, -0.2, -0.01, 0.23]}, "conductivity_mass_in_electron_masses": {"300 K": [0.51, 0.54, 0.7, 0.82], "600 K": [0.68, 0.69, 0.75, 0.87], "900 K": [0.8, 0.8, 0.83, 0.94]}, "seebeck_mass_in_electron_masses": {"300 K": [0.58, 0.63, 1.0, 2.2], "600 K": [1.1, 1.1, 1.4, 2.0], "900 K": [1.5, 1.5, 1.6, 2.0]}, "highest_power_factor_over_relaxation_time_1e10_W_per_m_K2_s": {"300 K": 14, "600 K": 40, "900 K": 64}, "doping_at_that_power_factor_per_cm3": {"300 K": 9e+20, "600 K": 9e+20, "900 K": 1e+21}, "seebeck_coefficient_at_that_power_factor_microvolt_per_K": {"300 K": 66, "600 K": 115, "900 K": 146}, "with_a_coefficient_of_at_least_100_microvolt_per_K": {"highest_power_factor_over_relaxation_time_1e10_W_per_m_K2_s": {"300 K": 9.4}, "doping_at_that_power_factor_per_cm3": {"300 K": 3e+20}, "seebeck_coefficient_at_that_power_factor_microvolt_per_K": {"300 K": 100}}, "gap_of_these_bands_eV": 1.28}, "structure": {"cell": {"a": 8.287, "b": 8.237, "c": 6.878, "beta": 126.03}, "sites": [["Cu", "4b", 0, 0.2373, 0], ["Cd", "2a", 0.4943, 0, 0.4776], ["Si", "2a", 0.9767, 0, 0.4798], ["Te", "2a", 0.3524, 0, 0.7599], ["Se", "2a", 0.8913, 0, 0.7448], ["Se", "4b", 0.3576, 0.2779, 0.2237]], "relaxed_in": "r²SCAN", "starting_structure": "a calculated one from the Open Quantum Materials Database"}, "ground_state": {"method": "r²SCAN", "program": "dft", "energy_above_hull_meV_per_atom": 21, "magnetic_order": "none"}, "notes_on_the_results": {"notes": ["The bands are r²SCAN's, corrected by a fit to HSE06's own levels at 40 k-points. Near the edges the fit misses a point that is left out of it by about 6 meV, on average.", "The bands have a gap of 1.28 eV, against a gap of 0.63 eV in r²SCAN with spin–orbit coupling.", "Within 0.3 eV of their top, the valence bands have maxima at Γ (one valley), at Γ (one valley, 0.10 eV lower) and at the zone-boundary point k = (0, 1, 0) (one valley, 0.29 eV lower). Here k is in the reciprocal axes of the conventional cell. Near the valence band's top the fit misses one of HSE06's own levels by 31 meV, so a valley there may be only the fit's, and the holes' masses and coefficients may be well off. Valleys with a barrier of under 15 meV between them count as one.", "The undoped values hang on the gap, and the coefficient above all on the assumption that electrons and holes have the same relaxation time. At 900 K they hold only for a perfect crystal, since a real one's defects can outnumber so few carriers. At 300 and 600 K the gap is too wide for the sums to give them.", "The highest power factor is sought among the dopings of 10¹⁷ to 10²¹ per cm³ that give the coefficient the carriers' own sign, and leave the Fermi level within 0.5 eV of the gap. At 900 K it is still rising at one of those limits. At 300 K its coefficient is under 100 μV/K in size, so the carriers' own conduction of heat would leave a poor thermoelectric."]}, "run_times": {"this_property": ["r²SCAN+SOC single point with band energies, 7 runs (8 atoms, 5×5×5 k-mesh): from 24 s (bands at 8 k-points) to 54 s (bands at 91 k-points) on 16 vCPUs (AMD EPYC), summing to 5.0 min.", "Gaussian-process model of a hybrid's correction to the bands, 3 runs: 3 to 4 s each on 4 vCPUs (Intel Xeon), summing to 10 s.", "HSE06+SOC single point with band energies, 2 runs (8 atoms, 16 k-points, light settings): 3.6 min (bands at 18 k-points) and 4.1 min (bands at 14 k-points) on 16 vCPUs (AMD EPYC).", "BoltzTraP2, band interpolation and Boltzmann transport (8 atoms, 12 bands, 416 irreducible k-points): 21 s on 4 vCPUs (Intel Xeon).", "BoltzTraP2, band interpolation and search for valleys (8 atoms, 12 bands, 416 irreducible k-points): 19 s on 4 vCPUs (Intel Xeon).", "Together these used 3.5 vCPU-hours."]}}